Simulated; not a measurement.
{"formula": "CsAg2Br2Cl", "space_group": "Cmcm", "property": "refractive index and optical absorption", "method": {"name": "r²SCAN+rVV10 by independent particles, moved to HSE06's gap, without excitons, local fields, phonons or spin–orbit coupling", "program": "dft", "known_error": "In our tests on 54 crystals with direct gaps over 1.2 eV, it missed the refractive index measured below the gap by 3% on average, while Abbe numbers were about a quarter too high, and absorption near the edge was often only half the measured."}, "notes": ["The onsets share the error of HSE06's gap. In our tests on 80 compounds of Cu or Ag, HSE06 missed the measured gap by 0.35 eV on average, and was usually too narrow.", "The remaining notes are on the crystal's structure and ground state.", "r²SCAN+rVV10 puts Cu's and Ag's filled d levels too high, so such a compound's gap is typically 1 to 2 eV too narrow, and can close."], "caution": "Some of these results are doubtful; see the notes after them.", "values": {"refractive_index_at_long_wavelengths": 1.86, "electronic_permittivity": 3.45, "refractive_index_at_589_nm": 1.91, "refractive_index_at_589_nm_by_polarisation": {"along a": 1.91, "along b": 1.9, "along c": 1.91}, "birefringence_at_long_wavelengths": 0.01, "birefringence_at_589_nm": 0.005, "abbe_number": 23, "onset_of_direct_absorption_at_1_per_μm_eV": 3.56, "onset_above_band_gap_eV": 0.04, "onset_of_direct_absorption_at_10_per_μm_eV": 4.41, "direct_absorption_at_589_nm_per_μm": 0, "efficiency_of_an_ideal_solar_cell_0.5_μm_thick_by_direct_absorption_percent": 1.0}, "structure": {"cell": {"a": 10.578, "b": 12.245, "c": 5.796}, "sites": [["Cs", "4c", 0, 0.2022, 0.25], ["Ag", "8e", 0.3232, 0, 0], ["Br", "8g", 0.1988, 0.8555, 0.25], ["Cl", "4c", 0, 0.607, 0.25]], "relaxed_in": "r²SCAN+rVV10", "starting_structure": "a calculated one from the Alexandria database"}, "ground_state": {"method": "r²SCAN+rVV10", "program": "dft", "energy_above_hull_meV_per_atom": 36, "magnetic_order": "none"}, "notes_on_the_results": {"notes": ["Every transition is moved up by 0.87 eV, which makes the least direct gap 3.52 eV, as in HSE06. That is also its band gap.", "The transition across r²SCAN+rVV10's least direct gap, at Γ, is allowed: its Kane energy 2|p|²/m is 2.06 eV, as a mean over polarisations (3.5 along a, 0.00 along b and 2.7 along c). That is summed over the 2 transitions within about 0.03 eV of the lowest. Another strong transition lies only 0.07 eV higher, and isn't counted.", "The polarisations' onsets lie close together: their spread, from where one reaches 1 per μm to where all do, is 0.06 eV.", "Up to 11 eV, the mean ε₂, smoothed by 0.1 eV, has peaks of 1.2 at 4.6 eV, 2.1 at 5.7 eV and 5.0 at 8.2 eV.", "Spin–orbit coupling, which is left out, narrows the band gap by 0.08 eV, and may move the onsets by as much."]}, "run_times": {"this_property": ["HSE06 single point with band energies (12 atoms, 36 k-points, bands at 4 k-points): 32 s on 16 vCPUs (Intel Xeon).", "r²SCAN+rVV10 single point with independent-particle optics (12 atoms, 48 k-points, 12-point k-mesh for the optics, 134 bands, k·p interpolation between the k-points): 76 s on 4 vCPUs (Intel Xeon).", "r²SCAN+rVV10 single point with independent-particle optics (12 atoms, 48 k-points, 1 k-point for the optics, 28 empty bands): 52 s on 4 vCPUs (Intel Xeon).", "Together these used 17 vCPU-minutes."]}}